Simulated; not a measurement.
{"title": "Dissociative adsorption, on bare Pt(111): Ti(NMe₂)₄ dissociates at its bond to NMe₂", "sort": "dissociative adsorption", "process": "Steps of this sort occur in chemical vapour and atomic layer deposition. These molecules and this surface are one of many combinations that were calculated for comparison, and need not be a working process.", "equation": "Ti(NMe₂)₄ → Ti(NMe₂)₃* + NMe₂*", "notation": "A star marks what is bound to the surface. NMe₂ is dimethylamido.", "surface": "bare Pt(111)", "molecules": ["Ti(NMe₂)₄, tetrakis(dimethylamido)titanium (TDMAT)"], "series": [{"series": "on several surfaces: Ti(NMe₂)₄ dissociates at its bond to NMe₂", "what_changes": "the surface", "here": "bare Pt(111)"}, {"series": "on bare Pt(111): M(NMe₂)₄ dissociates at its bond to NMe₂", "what_changes": "the central atom M", "here": "Ti"}, {"series": "on bare Pt(111): TiL₄ dissociates at its bond to L", "what_changes": "the ligand L", "here": "NMe₂"}, {"series": "on bare Pt(111): Ti(NMe₂)₄ loses one NMe₂ after another, the first as it arrives from the gas", "what_changes": "the number of ligands already lost", "here": 0}], "method": {"slab": "The slab was cut from the bulk crystal, with 4 atomic layers. The lowest 2 are held at the bulk's places. The cell has r²SCAN+rVV10's own lattice constants. For this record DFT relaxed all but the 32 held atoms of the slab's 64 (Pt₆₄), in a periodic cell of 11.10 by 11.10 Å at 120° (1.07 nm²) that is 25 Å high.", "dft": "Plane-wave PAW DFT in our DFT code, with a cutoff of 570 eV (around which the plane waves fade out), a 3×3 mesh of k-points centred on Γ, Gaussian smearing of 0.2 eV and a dipole correction. Each gas is one molecule in a box, at the same cutoff. Structures were converged on r²SCAN+rVV10's own forces, to 0.03 eV/Å unless a doubt says otherwise, by our optimiser, in which a learned potential only chooses the next point. Each energy is then a single point with a search for lower electronic states, magnetic ones included. The values in rev-vdW-DF2 and RPBE are such single points on r²SCAN+rVV10's structures, and not those methods' own minima or saddles. RPBE has no dispersion term, so can put a state that dispersion binds, as it does a large adsorbed molecule, far too high.", "search": "Paths were searched with the potential PET-MAD (PET-MAD-S 1.6, learned from r²SCAN without spin), with D3(BJ) added. From 6 choices of reacting atoms it relaxed 271 poses with the bonds half made, tried to climb from 39 of them to saddles, and drove the bonds from 20 other starts, and found 17 paths, repeats included. The choices were of these sorts: over one Pt atom; with the molecule's Ti brought to a Pt atom bonded to nine Pt, and its N to a Pt atom bonded to nine Pt; with only the ligand brought to a Pt atom bonded to nine Pt. A second learned potential made 190 further searches for saddles and relaxed 200 poses of the adsorbed gas. 8 of the lowest paths were then tried in DFT. The record gives one that runs downhill from the gas if there is one, and otherwise the lowest, preferring those without side reactions. Each saddle has a negative curvature in DFT, and was followed down on both sides. A lower path, or another reaction altogether, may exist. Any barrier between the gas and the path's start wasn't searched for in DFT.", "zero_point_terms": "They are harmonic, from the vibrations of 14 atoms at and around the reacting bonds, with all the others held. Each is for r²SCAN+rVV10's own states, and needn't suit a method whose value is between others. None is given for a value whose free molecule isn't wholly among those atoms.", "warnings": "The optimiser's points go through the program's interface for dynamics, which can warn of a trajectory's energy whenever the search jumps to an unrelated structure. A real change of electronic state at a given structure shows against its single point, and is then listed as a doubt."}, "known_errors": ["This sort of step missed our check against measurements. Against 10 barriers from the gas to the dissociation of H₂, CH₄ and NH₃ on elemental metals, derived from experiments, r²SCAN+rVV10 was off by 0.34 eV on average (55% of their mean size), and too low in 9. Of 24 differences over 0.3 eV between those cases, r²SCAN+rVV10 had the right sign in 24, and was off by 0.26 eV (35%) on average. Most of the references are for a rigid face, where ours relaxes. That of H₂ on Ru is on the way in from the gas, where ours is a later saddle. No precursor was checked.", "In 97 random steps of this kind, searched with one potential, a second search with twice the tries found a path more than 0.1 eV lower, or one with no barrier, in 16, where barriers averaged 0.9 eV. Three slower ones hadn't ended, and neither search can find a mechanism that wasn't among its routes.", "On our structures, mostly of non-metals, VASP's single points repeated 133 of r²SCAN+rVV10's barriers to 0.008 eV on average (1% of their mean size), and 159 reaction energies to 0.012 eV (1%). A finer k-mesh moved such values by under 0.01 eV on average (under 1%), and by 0.17 eV at most.", "Energies are electronic ones, extrapolated to no smearing, with no zero-point, thermal or entropy terms and no spin–orbit coupling. They hold for this slab and coverage, and the slab's size wasn't varied for this case."], "doubts": ["Some of these results are doubtful; see the notes after them."], "reacting_bonds": {"site_and_mechanism": "over one Pt atom", "bonds_to_break": ["Ti65–N67"], "pairs_that_the_search_drew_together": ["Ti65–Pt60", "N67–Pt60"]}, "outcome": "One saddle was found on the path.", "values": [{"quantity": "barrier, for a later part of the step", "definition": "The energy of the saddle less that of the adsorbed complex. The path itself starts 0.62 eV above the latter, and no barrier between those two was calculated.", "eV": {"r²SCAN+rVV10": 0.64, "rev-vdW-DF2": 0.7, "RPBE": 0.8}, "agreement": "The slab's 2 methods with dispersion span 0.06 eV, or 9% of r²SCAN+rVV10's value.", "zero_point_term_to_add_eV": {"r²SCAN+rVV10": -0.02}}, {"quantity": "saddle's energy from the gas, for a later part of the step", "definition": "The energy of the saddle less that of the reactants apart. It's negative where the saddle lies below the gas's level.", "eV": {"r²SCAN+rVV10": -2.93, "rev-vdW-DF2": -2.1, "RPBE": 1.44}, "agreement": "The slab's 2 methods with dispersion agree on the sign, and span 0.83 eV, or 28% of r²SCAN+rVV10's value. RPBE, without dispersion, has the opposite sign to r²SCAN+rVV10."}, {"quantity": "reverse barrier, for a part of the step", "definition": "The energy of the saddle less that of the path's end.", "eV": {"r²SCAN+rVV10": 0.11, "rev-vdW-DF2": 0.14, "RPBE": 0.23}, "agreement": "The slab's 2 methods with dispersion span 0.03 eV, or 27% of r²SCAN+rVV10's value.", "zero_point_term_to_add_eV": {"r²SCAN+rVV10": 0.03}}, {"quantity": "largest rise", "definition": "Each method's own largest rise from one state to a later one, between the reactants and the products, among the states that it calculated. In r²SCAN+rVV10 it's from the adsorbed complex to the saddle.", "eV": {"r²SCAN+rVV10": 0.64, "rev-vdW-DF2": 0.7, "RPBE": 1.44}, "agreement": "The slab's 2 methods with dispersion span 0.06 eV, or 9% of r²SCAN+rVV10's value.", "zero_point_term_to_add_eV": {"r²SCAN+rVV10": -0.02}}, {"quantity": "adsorption energy", "definition": "The energy of the adsorbed complex less that of the reactants apart. It's negative where the gas binds, before it reacts. Only places near the reacting sites were searched.", "eV": {"r²SCAN+rVV10": -3.57, "rev-vdW-DF2": -2.8, "RPBE": 0.64}, "agreement": "The slab's 2 methods with dispersion agree on the sign, and span 0.77 eV, or 22% of r²SCAN+rVV10's value. RPBE, without dispersion, has the opposite sign to r²SCAN+rVV10."}, {"quantity": "reaction energy", "definition": "The energy of the path's end less that of the reactants apart. It's negative where the step releases energy. The product is the minimum in which this path ends, and may not be the lowest.", "eV": {"r²SCAN+rVV10": -3.04, "rev-vdW-DF2": -2.24, "RPBE": 1.21}, "agreement": "The slab's 2 methods with dispersion agree on the sign, and span 0.80 eV, or 26% of r²SCAN+rVV10's value. RPBE, without dispersion, has the opposite sign to r²SCAN+rVV10."}, {"quantity": "reaction energy to the lowest product found", "definition": "The same equation's energy, to the lowest product of a separate search over sites and conformers, which a learned potential proposed and DFT relaxed. No path to that product was calculated. This case's series take this value. Its route or site, before it relaxed: with only the ligand brought to a Pt atom bonded to nine Pt. In it Ti65 is bonded to N67, N85, N94, Pt56, Pt57 and Pt53; N76 is bonded to C77, C75, Pt59 and Pt60.", "eV": {"r²SCAN+rVV10": -3.6, "rev-vdW-DF2": -2.77, "RPBE": 0.77}, "agreement": "The slab's 2 methods with dispersion agree on the sign, and span 0.83 eV, or 23% of r²SCAN+rVV10's value. RPBE, without dispersion, has the opposite sign to r²SCAN+rVV10."}], "notes": ["No rate is given, since the barrier or the vibrations that were calculated don't support one."], "states": {"about": "All of these are r²SCAN+rVV10's, unless a key names another method. An atom's number is its place in the cell, and a bonded neighbour is any atom within about 1.3 times the sum of the covalent radii, which at a saddle can be a mere contact. Energies count from the surface before the step, with any arriving gas far away. An imaginary wavenumber is from DFT's curvature along a direction that the optimiser's model gave, so its size is a lower limit. Where a molecule has no bound empty level, its LUMO is a state of its box. A d band's centre is taken from 10 eV below the Fermi level to 5 eV above. The dipole is the whole cell's, and is positive where its positive end is on top.", "in_order": [{"state": "the surface before the step", "is": "a minimum", "bonded_neighbours_Å": {"Pt60": "9 Pt at 2.77 to 2.79"}, "bader_charges_e": {"Pt60": -0.05}, "work_function_eV": 5.82, "d_band_centres_from_the_fermi_level_eV": {"Pt60": -2.43}, "dipole_e_Å": 0.0}, {"state": "the arriving gas", "is": "a molecule of TiC₈H₂₄N₄", "lengths_Å": {"Ti65–N67": 1.91}, "bonded_neighbours_Å": {"Ti65": "N76 1.91, N94 1.91, N85 1.91, N67 1.91", "N67": "C68 1.44, C66 1.45, Ti65 1.91"}, "bader_charges_e": {"Ti65": 2.07, "N67": -1.22}, "homo_lumo_gap_eV": {"r²SCAN+rVV10": 3.47}}, {"state": "the adsorbed complex", "is": "a minimum off the path, the lowest that was found with the gas whole, which may lie at another site", "energy_eV": -3.57, "lengths_Å": {"Ti65–N67": 2.05, "Ti65–Pt60": 2.73, "N94–Pt64": 2.12}, "bonded_neighbours_Å": {"Pt60": "N85 2.14, Ti65 2.73, 9 Pt at 2.80 to 2.99", "Pt64": "N94 2.12, 9 Pt at 2.78 to 2.96, Ti65 2.79", "Ti65": "N76 1.97, N94 2.05, N67 2.05, N85 2.05, Pt60 2.73, Pt61 2.79, Pt64 2.79", "N67": "C68 1.47, C66 1.47, Ti65 2.05, Pt61 2.12", "N94": "C95 1.47, C93 1.47, Ti65 2.05, Pt64 2.12"}, "bader_charges_e": {"Pt60": 0.01, "Pt64": 0.04, "Ti65": 1.99, "N67": -1.07, "N94": -1.07, "sum over the atoms from the gas": 0.55}, "work_function_eV": 3.43, "dipole_e_Å": 1.41, "other_bonds_since_the_reactants": "Pt60–N85, Pt61–Ti65, Pt61–N67, Pt64–Ti65 and Pt64–N94 formed"}, {"state": "the path's start", "is": "a minimum", "energy_eV": -2.95, "lengths_Å": {"Ti65–N67": 2.35, "Ti65–Pt60": 3.21, "N67–Pt60": 2.09}, "other_bonds_since_the_reactants": "Pt59–Ti65, Pt63–Ti65, Pt63–N85, Pt64–Ti65 and Pt64–N94 formed, and Ti65–N85 lengthened by over a fifth"}, {"state": "the saddle", "is": "a saddle", "energy_eV": -2.93, "lengths_Å": {"Ti65–N67": 2.71, "Ti65–Pt60": 3.37, "N67–Pt60": 2.07}, "imaginary_wavenumber_per_cm": 48, "bonded_neighbours_Å": {"Pt60": "N67 2.07, 9 Pt at 2.75 to 2.94", "Ti65": "N76 1.90, N94 2.08, N85 2.18, Pt59 2.43, Pt64 2.72, Pt63 2.99", "N67": "C66 1.47, C68 1.47, Pt60 2.07"}, "bader_charges_e": {"Pt60": 0.18, "Ti65": 1.94, "N67": -0.98, "sum over the atoms from the gas": 0.54}, "work_function_eV": 3.52, "dipole_e_Å": 1.36, "other_bonds_since_the_reactants": "Pt59–Ti65, Pt63–Ti65, Pt63–N85, Pt64–Ti65 and Pt64–N94 formed"}, {"state": "the path's end", "is": "a minimum", "energy_eV": -3.04, "lengths_Å": {"Ti65–N67": 3.55, "Ti65–Pt60": 3.73, "N67–Pt60": 2.03}, "bonded_neighbours_Å": {"Pt60": "N67 2.03, 9 Pt at 2.72 to 2.98", "Ti65": "N76 1.90, N85 2.04, N94 2.05, Pt59 2.47, Pt64 2.68, Pt63 2.71", "N67": "C66 1.45, C68 1.45, Pt60 2.03"}, "bader_charges_e": {"Pt60": 0.21, "Ti65": 1.93, "N67": -0.94, "sum over the atoms from the gas": 0.57}, "work_function_eV": 3.57, "dipole_e_Å": 1.33, "other_bonds_since_the_reactants": "Pt59–Ti65, Pt63–Ti65, Pt63–N85, Pt64–Ti65 and Pt64–N94 formed"}]}, "structures": {"about": "Positions in Å of the reacting groups and the atoms that hold them, with the vacuum along +z. The slab is periodic in its plane, so two bonded atoms may be printed a cell apart. The minima and saddles are r²SCAN+rVV10's.", "the path's start": "Pt59 8.31 1.58 12.97; Pt60 6.91 3.99 13.02; Pt63 11.09 1.58 13.01; Pt64 9.79 4.15 12.99; Ti65 8.93 2.61 15.09; C66 5.93 2.65 15.53; N67 6.85 3.72 15.09; C68 6.33 4.91 15.79; H69 5.94 2.61 16.62; H70 4.91 2.87 15.20; H71 6.22 1.68 15.13; H72 5.23 4.93 15.71; H73 6.67 5.85 15.35; H74 6.61 4.87 16.85; C75 7.72 0.55 17.03; N76 8.42 1.77 16.73; C77 8.77 2.52 17.91; H78 6.80 0.74 17.59; H79 7.45 0.01 16.11; H80 8.34 -0.13 17.65; H81 9.30 3.44 17.65; H82 9.43 1.94 18.58; H83 7.88 2.80 18.49; C84 12.20 1.55 15.78; N85 10.90 1.40 15.09; C86 10.45 0.06 15.53; H87 12.83 2.32 15.34; H88 12.76 0.61 15.71; H89 12.03 1.78 16.84; H90 9.46 -0.19 15.13; H91 11.16 -0.71 15.20; H92 10.40 0.05 16.62; C93 9.30 5.64 15.62; N94 9.95 4.42 15.11; C95 11.33 4.48 15.62; H96 9.10 5.54 16.70; H97 9.96 6.50 15.46; H98 8.38 5.83 15.09; H99 11.97 3.80 15.08; H100 11.74 5.49 15.48; H101 11.34 4.24 16.70", "the saddle": "Pt59 8.31 1.59 12.96; Pt60 6.89 4.01 13.03; Pt63 11.11 1.58 13.01; Pt64 9.78 4.16 13.00; Ti65 9.13 2.50 15.05; C66 5.87 2.72 15.54; N67 6.75 3.80 15.08; C68 6.17 5.00 15.72; H69 5.92 2.66 16.63; H70 4.82 2.91 15.25; H71 6.18 1.75 15.13; H72 5.09 5.03 15.57; H73 6.57 5.93 15.31; H74 6.38 4.97 16.80; C75 7.69 0.42 16.81; N76 8.42 1.64 16.59; C77 8.67 2.38 17.81; H78 6.74 0.60 17.32; H79 7.47 -0.07 15.86; H80 8.27 -0.28 17.43; H81 9.25 3.29 17.60; H82 9.25 1.78 18.53; H83 7.74 2.69 18.30; C84 12.27 1.59 15.79; N85 10.98 1.36 15.11; C86 10.59 0.00 15.55; H87 12.83 2.40 15.34; H88 12.88 0.69 15.71; H89 12.09 1.80 16.85; H90 9.63 -0.31 15.13; H91 11.34 -0.73 15.22; H92 10.53 -0.01 16.64; C93 9.26 5.53 15.68; N94 10.00 4.39 15.12; C95 11.37 4.55 15.60; H96 9.14 5.41 16.77; H97 9.81 6.46 15.49; H98 8.29 5.61 15.22; H99 12.07 3.93 15.04; H100 11.70 5.59 15.47; H101 11.43 4.31 16.67", "the path's end": "Pt59 8.32 1.62 12.96; Pt60 6.82 4.07 13.06; Pt63 11.16 1.56 12.99; Pt64 9.71 4.17 13.04; Ti65 9.51 2.35 14.99; C66 5.61 2.96 15.56; N67 6.40 4.06 15.05; C68 5.86 5.29 15.58; H69 5.70 2.95 16.66; H70 4.53 3.07 15.32; H71 5.96 2.00 15.18; H72 4.81 5.46 15.28; H73 6.45 6.15 15.26; H74 5.89 5.25 16.68; C75 7.73 0.47 16.57; N76 8.55 1.66 16.48; C77 8.78 2.27 17.77; H78 6.76 0.68 17.05; H79 7.53 0.06 15.58; H80 8.23 -0.31 17.18; H81 9.49 3.10 17.69; H82 9.19 1.55 18.49; H83 7.85 2.68 18.20; C84 12.50 1.66 15.75; N85 11.23 1.26 15.12; C86 10.94 -0.10 15.60; H87 12.88 2.59 15.34; H88 13.26 0.89 15.57; H89 12.35 1.77 16.83; H90 10.00 -0.47 15.19; H91 11.74 -0.79 15.28; H92 10.88 -0.08 16.69; C93 9.11 5.18 15.89; N94 10.06 4.31 15.19; C95 11.40 4.76 15.58; H96 9.39 5.23 16.95; H97 9.15 6.20 15.48; H98 8.11 4.78 15.80; H99 12.18 4.29 14.98; H100 11.49 5.84 15.43; H101 11.57 4.53 16.64"}, "notes_on_the_results": {"doubts": ["The path's start lies 0.62 eV above the adsorbed complex. No path up to it was converged, so a higher saddle may lie there. Or a much easier way may start from that complex.", "At the path's start Ti65–N67 parted already. No saddle was located for that, and one may lie higher.", "The program warned of the electronic state or energy of the lowest product (unconfirmed nonmagnetic state).", "By the path's start, Pt59–Ti65, Pt63–Ti65, Pt63–N85 and Pt64–Ti65 formed, and Ti65–N85 lengthened by over a fifth too. The equation doesn't show that, and the energies include it.", "The program warned of the electronic state or energy of the surface before the step (unconfirmed nonmagnetic state).", "The program warned of the electronic state or energy of the path's start (unconfirmed nonmagnetic state).", "The program warned of the electronic state or energy of the saddle (unconfirmed nonmagnetic state).", "The program warned of the electronic state or energy of the path's end (unconfirmed nonmagnetic state).", "The program warned of the electronic state or energy of the adsorbed complex (unconfirmed nonmagnetic state)."]}, "run_times": ["search for the step's paths with the learned potential PET-MAD and D3(BJ) (101 atoms): 6,102 s on 16 vCPUs (AMD EPYC).", "first guesses at the step's saddles with the learned potential PET-MAD and D3(BJ) (101 atoms): 500 s on 16 vCPUs (AMD EPYC).", "searches for saddles and their ends with a learned potential, and not DFT, 3 runs (101 atoms): 23 to 612 s each on one shared H100.", "turning groups about their bonds, with no energies: 3 s on 4 vCPUs (AMD EPYC).", "relaxations with a learned potential, and not DFT, 2 runs (101 atoms): 40 to 66 s each on one shared H100.", "checks of the proposed structures with the learned potential PET-MAD and D3(BJ), 2 runs (101 atoms): 25 to 134 s each on 8 vCPUs (Intel Xeon).", "r²SCAN+rVV10 relaxation in our DFT code, with the learned potential PET-MAD choosing the steps, 8 runs (64 to 101 atoms): 84 to 1,003 s each on 16 vCPUs (AMD EPYC, Intel Xeon).", "r²SCAN+rVV10 single point in our DFT code, with a search for lower electronic states, 11 runs (64 to 101 atoms): 1,506 to 4,879 s each on 16 vCPUs (AMD EPYC, Intel Xeon, Intel Xeon 6975P-C).", "r²SCAN+rVV10 relaxation of a molecule in our DFT code, with the learned potential PET-MAD choosing the steps (37 atoms): 104 s on 16 vCPUs (Intel Xeon).", "r²SCAN+rVV10 single point of a molecule in our DFT code, with a search for lower electronic states (37 atoms): 105 s on 16 vCPUs (AMD EPYC 9755).", "r²SCAN+rVV10 search for saddles and their ends in our DFT code, with the learned potential PET-MAD choosing the steps (101 atoms): 5,154 s on 16 vCPUs (AMD EPYC).", "search for the lowest product with the learned potential PET-MAD and D3(BJ) (101 atoms): 669 s on 16 vCPUs (AMD EPYC).", "rev-vdW-DF2 single point in our DFT code, with a search for lower electronic states, 2 runs (64 to 101 atoms): 333 to 898 s each on 16 vCPUs (AMD EPYC, Intel Xeon 6975P-C).", "RPBE single point in our DFT code, with a search for lower electronic states, 2 runs (64 to 101 atoms): 292 to 1,053 s each on 16 vCPUs (AMD EPYC, Intel Xeon).", "rev-vdW-DF2 single point of a molecule in our DFT code, with a search for lower electronic states (37 atoms): 25 s on 16 vCPUs (AMD EPYC).", "RPBE single point of a molecule in our DFT code, with a search for lower electronic states (37 atoms): 22 s on 16 vCPUs (AMD EPYC).", "rev-vdW-DF2 single points on 3 structures in our DFT code, with a search for lower electronic states (101 atoms): 1,257 s on 16 vCPUs (AMD EPYC).", "RPBE single points on 3 structures in our DFT code, with a search for lower electronic states (101 atoms): 1,750 s on 16 vCPUs (AMD EPYC).", "r²SCAN+rVV10 force constants by finite differences in our DFT code, 5 runs (37 to 101 atoms): 145 to 3,671 s each on 16 vCPUs (AMD EPYC, Intel Xeon)."]}